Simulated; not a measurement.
{"formula": "C14H16N2O6Zn", "space_group": "P-1", "property": "effective masses", "method": {"name": "r²SCAN+rVV10 without spin–orbit coupling or phonons, as the bare bands' conductivity masses, averaged over each edge's carriers at 300 K", "program": "The DFT code and BoltzTraP2 26.3.1"}, "notes": ["A carrier's mass is the harmonic mean over directions.", "The distance to the next band is the least at one k-point, among the states within 0.1 eV of the edge.", "A density-of-states mass gives the effective density of states at 300 K, and can lie under the conductivity mass where a band isn't parabolic.", "Values are capped at 50 mₑ. A heavier mass is only rough, and the interpolation's noise can make it far too light.", "Coordinates of k are in the reciprocal axes of the conventional cell.", "The remaining notes are on the crystal's structure and ground state.", "In a crystal of molecules, the gap in r²SCAN+rVV10 was typically 35 to 45% narrower than by G₀W₀ in our tests."], "caution": "Some of these results are doubtful; see the notes after them.", "values": {"electron_mass_mₑ": 1.8, "electron_masses_by_direction_mₑ": {"at 22° from a": 0.94, "at 17° from [111]": 2.2, "at 28° from b": 5.8}, "electron_density_of_states_mass_mₑ": 2.1, "effective_density_of_conduction_states_at_300_K_per_cm3": 7.8e+19, "conduction_bottom_at": "zone-boundary point k = (0.5, −0.5, 0)", "distance_to_the_next_conduction_band_eV": 0.07, "hole_mass_mₑ": 34, "hole_masses_by_direction_mₑ": {"at 5° from b": 18, "at 10° from [10−1]": 45, "at 27° from the normal to the bc plane": "over 50"}, "hole_density_of_states_mass_mₑ": 13, "effective_density_of_valence_states_at_300_K_per_cm3": 1.2e+21, "valence_top_at": "zone-boundary point k = (0.5, 0, 0)", "distance_to_the_next_valence_band_eV": 0.17}, "structure": {"cell": {"a": 5.032, "b": 6.417, "c": 12.581, "alpha": 107.16, "beta": 93.74, "gamma": 110.59}, "sites": [["N", "2i", 0.0734, 0.9623, 0.8345], ["H", "2i", 0.0167, 0.7572, 0.3416], ["H", "2i", 0.2199, 0.9901, 0.5421], ["H", "2i", 0.2014, 0.488, 0.548], ["H", "2i", 0.2526, 0.713, 0.8115], ["H", "2i", 0.3731, 0.4426, 0.1018], ["H", "2i", 0.4448, 0.6956, 0.9736], ["H", "2i", 0.5065, 0.2695, 0.4593], ["H", "2i", 0.5135, 0.624, 0.655], ["Zn", "1a", 0, 0, 0], ["C", "2i", -0.0045, 0.1056, 0.7925], ["C", "2i", 0.046, 0.1208, 0.6874], ["C", "2i", 0.1588, 0.7567, 0.1368], ["C", "2i", 0.1738, 0.9795, 0.624], ["C", "2i", 0.1918, 0.8238, 0.7729], ["C", "2i", 0.2444, 0.8231, 0.6653], ["C", "2i", 0.3714, 0.6588, 0.5991], ["O", "2i", 0.1841, 0.777, 0.0401], ["O", "2i", 0.2552, 0.6398, 0.1794], ["O", "2i", 0.3985, 0.2916, 0.0698]], "relaxed_in": "r²SCAN+rVV10", "starting_structure": "a measured one from the Crystallography Open Database"}, "ground_state": {"method": "r²SCAN+rVV10", "program": "dft", "energy_above_hull_meV_per_atom": 138, "magnetic_order": "none"}, "notes_on_the_results": {"notes": ["Holes, whose edge lies at the zone-boundary point k = (0.5, 0, 0): 17.8 mₑ at 5° from b, 44.7 at 10° from [10−1] and 120 at 27° from the normal to the bc plane, with a harmonic mean of 34.4. Their density-of-states mass, with all bands and valleys, is 13.4 mₑ. At the edge's own wavevector, the next band lies 0.55 eV lower. Among the states within 0.1 eV of the edge, that vertical distance falls to about 0.17 eV."], "on_the_method": {"known_error": "We have no test on crystals of molecules or on bands as narrow as its holes', whose masses depend strongly on the functional, and whose real carriers often hop as small polarons."}}, "run_times": {"this_property": ["r²SCAN+rVV10 single point with band energies, 5 runs (39 atoms, 30 k-points): from 11 s (bands at 82 k-points) to 29 s (bands at 320 k-points) on 16 vCPUs (AMD EPYC), summing to 1.7 min.", "BoltzTraP2, band interpolation and Boltzmann transport (39 atoms, 4 bands, 555 irreducible k-points): 7 s on 4 vCPUs (Intel Xeon).", "Together these used 28 vCPU-minutes."]}}